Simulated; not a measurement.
{"formula": "CoNi5Pt6", "space_group": "Immm", "property": "magnetic ground state among collinear orders", "method": {"name": "r²SCAN", "program": "dft", "known_error": "On metals of V to Ni other than oxides and halides in our tests, it told rightly whether a magnet has a net moment or is an antiferromagnet in 82 of 96, made strong magnets' net moments 14% too large on average, and gave moments to 13 of 22 that have no magnetic order. Its competing phases and elements may have used any of our builds. Put on one zero, their energies agreed within 0.13 meV per atom in nine of ten, but about one magnetic run in fifty ended in another state."}, "notes": ["The moments are spins alone, and a site's is that within a sphere whose radius is about 0.4 of its atom's shortest bond.", "A label such as Ni1 counts that element's sites, in the structure's order.", "The values with spin–orbit coupling rest on a further run, with no atom moved and the spins started along c. All the others leave it out.", "Moments that are too large can reverse the polarisation's sign, as they do in iron.", "In our tests r²SCAN made most magnetic metals' net moments too large, a few by over half. A weak moment can be several times too large, and even a large one may not be real."], "caution": "Some of these results are doubtful; see the notes after them.", "values": {"magnetic_order": "ferromagnetic", "kind_of_order_is_decided_in_this_method": true, "net_moment_μB_per_formula_unit": 9.01, "magnetisation_T": 0.66, "site_moments_μB": {"Co": 2.23, "Ni1": 0.97, "Ni2": 0.98, "Ni3": 1.0, "Pt1": 0.4, "Pt2": 0.4}, "spin_polarisation_at_fermi_level_percent": -63, "with_spin_orbit": {"sizes_of_spin_moments_μB": {"Co": 2.22, "Ni": 0.96, "Pt": 0.38}, "net_spin_moment_μB_per_formula_unit": 8.8}, "without_it_on_the_same_k_points": {"sizes_of_spin_moments_μB": {"Co": 2.23, "Ni": 0.99, "Pt": 0.4}, "net_spin_moment_μB_per_formula_unit": 9.02}, "list_of_orders": [{"order": "parallel spins", "energy_meV_per_magnetic_atom": 0}, {"order": "parallel spins on Co, Ni2 and Ni3 with Ni1 opposed", "energy_meV_per_magnetic_atom": 33}, {"order": "spins opposed in none of the Co–Ni3 pairs at 2.68 Å, none of the Ni1–Ni2 pairs at 2.71 Å and half of the Co–Ni1 pairs at 3.59 Å", "energy_meV_per_magnetic_atom": 35}, {"order": "spins opposed in all of the Co–Ni3 pairs at 2.68 Å, all of the Ni1–Ni2 pairs at 2.71 Å and all of the Co–Ni1 pairs at 3.59 Å", "energy_meV_per_magnetic_atom": 40}, {"order": "Co opposed to Ni (spins opposed in all of the Co–Ni3 pairs at 2.68 Å, none of the Ni1–Ni2 pairs at 2.71 Å and all of the Co–Ni1 pairs at 3.59 Å)", "energy_meV_per_magnetic_atom": 47}]}, "structure": {"cell": {"a": 3.827, "b": 7.194, "c": 11.484}, "sites": [["Co", "2a", 0, 0, 0], ["Ni", "2d", 0.5, 0, 0.5], ["Ni", "4i", 0, 0, 0.3326], ["Ni", "4j", 0.5, 0, 0.1631], ["Pt", "4h", 0, 0.2469, 0.5], ["Pt", "8l", 0, 0.2514, 0.1671]], "relaxed_in": "r²SCAN", "starting_structure": "a calculated one from the Alexandria database"}, "ground_state": {"method": "r²SCAN", "program": "dft", "energy_above_hull_meV_per_atom": 0}, "notes_on_the_results": {"notes": ["By their coarse meshes of k-points, the list's energies can be several meV off.", "The polarisation is averaged over about 0.1 eV, and is negative since it favours the minority spin.", "This is the lowest state found from 31 collinear starts. The list's distances and energies, per Co or Ni atom, are from rougher runs with fewer k-points, on the structure relaxed from parallel spins. With the two compared states relaxed and with the full k-points, the best other state of short period (spins opposed in all of the Co–Ni3 pairs at 2.68 Å, all of Ni1–Ni2 at 2.71 Å and all of Co–Ni1 at 3.59 Å) lies 38 meV per Co or Ni atom higher. An order that turns over less often, as with two layers up and two down, or unevenly, as with one spin in four, lies closer to parallel spins, at +35 meV per Co or Ni atom in the rougher runs, but isn't counted as the best other state. The list leaves out further states, from +47 up."]}}